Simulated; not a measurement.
{"formula": "CaPd3Sn", "space_group": "Cmcm", "property": "Mössbauer parameters", "of": {"nucleus": "119Sn"}, "method": {"name": "r²SCAN", "program": "dft", "known_error": "In our tests its isomer shifts missed 27 measured ones by 0.12 mm/s on average, and its splittings were typically a quarter off, and too large for tin(II)."}, "notes": ["The parameters are for atoms at rest. Velocities are for the γ ray of 23.87 keV. The splitting has the sign of eQVzz, for the excited level's tabulated quadrupole moment Q of −132 mb (Stone, IAEA, INDC(NDS)-0833, 2021).", "The isomer shift is against CaSnO₃ or SnO₂, from the density at the nucleus by a straight line that is fitted to the measured shifts of 27 sites. How well it ranks similar crystals hasn't been tested.", "Spin–orbit coupling is left out, which can move the gradients at and beside Sn. In our tests it moved some heavy elements' by next to nothing, and Bi's in Bi₂Se₃ by over half."], "values": {"sites": {"Sn": {"isomer_shift_mm_per_s": 1.79, "quadrupole_splitting_mm_per_s": 1.29, "Vzz_1e21_V_per_m2": -15.0, "asymmetry": 0.47, "Vzz_axis": "along b"}}}, "structure": {"cell": {"a": 5.789, "b": 13.031, "c": 5.162}, "sites": [["Ca", "4c", 0, 0.4129, 0.25], ["Pd", "4a", 0, 0, 0], ["Pd", "8g", 0.238, 0.1572, 0.25], ["Sn", "4c", 0, 0.8174, 0.25]], "relaxed_in": "r²SCAN", "starting_structure": "a calculated one from the Alexandria database"}, "ground_state": {"method": "r²SCAN", "program": "dft", "energy_above_hull_meV_per_atom": 96, "magnetic_order": "none"}, "notes_on_the_results": {"notes": ["By Löwdin's projections, Sn's valence shell holds 1.41 s and 2.78 p electrons, of which the p orbital along the axis of Vzz holds 0.99 electrons, and the two across it 0.89 each on average. These counts move charge from anions to cations, so they compare only between sites with like neighbours, and to about 0.03 electron. In our tests an imbalance of under 0.2 electron followed the gradient poorly. In a few test crystals an s electron was worth about +3.6 mm/s of shift, and a p electron −0.4."]}, "run_times": {"this_property": ["r²SCAN single point with electric field gradients, 2 runs (10 atoms): 10 s (960 k-points) and 52 s (2,048 k-points) on 16 vCPUs.", "r²SCAN single point (10 atoms, 448 k-points): 52 s on 4 vCPUs (Intel Xeon).", "Together these used 20 vCPU-minutes."]}}